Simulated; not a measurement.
{"formula": "Ba3Al(BO3)3", "space_group": "R-3", "property": "point defect", "of": {"defect": "Al vacancy", "site": ["Al", "3a", 0, 0, 0]}, "method": {"name": "r²SCAN supercell at one k-point, searched from several starting structures in PBEsol, corrected for its size, and set against HSE06's band edges", "program": "VASP 6.6.1, with our DFT code for the band edges and the permittivity, and pydefect 0.10.1 for the correction"}, "notes": ["Each charge's spin was chosen at a k-point that splits degenerate levels, and in PBEsol unless another came close there, so a higher one may be the true one. Only the nearest neighbours are listed, so longer bonds may be left out.", "The remaining notes are on the crystal's structure and ground state.", "The gap in r²SCAN is typically 20 to 30% too narrow, by our tests."], "caution": "Some of these results are doubtful; see the notes after them.", "values": {"stable_charges": null, "transition_levels": null, "formation_energy_with_fermi_level_at_valence_band_top_eV": null, "formation_energy_with_fermi_level_in_mid_gap_eV": null}, "structure": {"cell": {"a": 12.593, "c": 9.005}, "sites": [["Ba", "18f", 0.0377, 0.4717, 0.3012], ["Al", "3a", 0, 0, 0], ["Al", "3b", 0, 0, 0.5], ["B", "18f", 0.051, 0.173, 0.2333], ["O", "18f", 0.0153, 0.2562, 0.1935], ["O", "18f", 0.0268, 0.8914, 0.1315], ["O", "18f", 0.044, 0.1422, 0.3821]], "relaxed_in": "r²SCAN", "starting_structure": "a guess, made by putting other elements into another crystal's structure, and relaxing or resizing it with learned potentials"}, "ground_state": {"method": "r²SCAN", "program": "our DFT code", "energy_above_hull_meV_per_atom": 2, "magnetic_order": "none"}, "notes_on_the_results": {"notes": ["Charges from +3 to −3 were calculated, in a supercell of 128 atoms whose images lie 12.6 Å apart. There, at one mean-value k-point, away from Γ, VASP relaxed 50 defect structures with PBEsol, and then, with r²SCAN, the best at each charge that the defect held. A relaxation stops, often at its first step in the second functional, once it is predicted to gain under 4 meV more in the first or 8 meV in the second, and that gain is counted. One that runs out of steps may have up to 50 meV left. The size correction (after Kumagai and Oba) uses a static permittivity of 10.1 to 10.5 by axis. Of two sites it is on the one that is lowest at a charge of −3, by 0.43 eV in PBEsol. Its other charges were started only there, and on another site its levels may differ.", "The band edges are HSE06's, by our DFT code, 6.3 eV apart. Aligned by the mean electrostatic potential, HSE06's valence-band top lies 0.86 eV below r²SCAN's, and its conduction-band bottom 0.23 eV above r²SCAN's, whose gap is 5.25 eV with the supercell's settings. Unless it is said below, a deep level stays put while those edges move, so its depth changes by that edge's shift.", "The defect's levels aren't settled, since at a charge of 0 and −2 a run didn't finish or didn't settle.", "The study goes on without counting those runs of the defect, so none of the numbers below is settled. That leaves no calculated state at a charge of 0, though one there may be stable. It may lie far lower, so any formation energy below may be far too high, and any charge beyond those that were calculated is a guess. As the Fermi level rises through the gap, the defect's charge goes from +2 to +1, then −2, then −3. (+2/+1) lies 0.48 eV above the valence-band top and 5.86 eV below the conduction-band bottom. (+1/−2) isn't settled: at a charge of 0, a state that holds its hole may be missing. The charge of +1 may not be stable at all, since the state at a charge of −1 may lie lower. (−2/−3) lies 2.20 eV above the valence-band top and 4.14 eV below the conduction-band bottom: its hole traps itself on a single O (one with 1 B and 3 Ba neighbours). That comes from the closed shell's own orbital, counted from the band edge, which avoids the self-interaction that spreads such a carrier. This level moves with that edge, so HSE06's shift is no part of its depth.", "At a charge of −3, its 6 nearest O (at first 1.96 Å away) move about 0.55 Å outwards. At a charge of +1, with two unpaired electrons and 87% of the atoms' spin on two O, one O atom nearby moves 1.2 Å towards the site, and then has 1 O at 1.24 Å, while 4 other O atoms move 0.6 to 0.8 Å. At a charge of +2, with one unpaired electron and 83% of the atoms' spin on three O, one O atom nearby moves 2.3 Å, into the empty site, and then has 1 O at 1.26 Å. At a charge of −2 the defect has the trapped hole. 72% of its orbital is on one O, with 14% on another O nearby. The first O's bond to B, of 1.35 Å, lengthens by 0.03 Å, and its 3 bonds to Ba, of 2.51 to 3.43 Å, lengthen by between 0.23 and 0.25 Å. The O moves 0.32 Å relative to those neighbours.", "Formation energy, not settled: 1.02 eV with the Fermi level in mid-gap (3.35 eV at the valence-band top and −8.49 eV at the conduction-band bottom), under the conditions of growth that favour the defect most, with a chemical potential, counted from the element at 0 K, of −6.75 eV for Al, in equilibrium with O₂ gas at 1000 K and 1 bar, solid Ba₃(BO₃)₂ from our own calculations, solid BaAl₂O₄ from the Materials Project and solid BaB₂O₄ from our own calculations. Under the conditions that favour it least, it costs 5.02 eV more. Where the energy is below zero, the defect would form until it had moved the Fermi level. These energies put the crystal 2 meV per atom above its competing phases of other formulas, which is within the functional's error, so it is taken as level with them, which narrows the chemical potentials' range or fixes them.", "At a charge of −2 the defect can capture an electron from the conduction-band bottom, which frees 4.14 eV. Its luminescence isn't settled, since its levels aren't, so these numbers are only for information. The atoms then move, by 3.2 amu^½ Å in mass-weighted distance, and give 1.22 eV to phonons, so the emission peaks at 2.92 eV. Of that relaxation, 0.33 eV is the correction for the cell's size, mostly for the ions' polarisation beyond it. The motion and its forces are only those within the cell. By the forces that set off that motion, the phonons' mean energy is 85 meV, and so the Huang–Rhys factor is 14. That makes the band 0.76 eV wide at half its height in the cold, and 0.78 eV at 300 K. The two states' parabolas cross 1.8 eV up, which is the classical barrier to capture without light. Any error in HSE06's gap passes into these energies.", "At a charge of −2 at least one starting structure didn't settle, or rearranged the whole cell, and is left out. At a charge of −1 or above, the vacancy's holes can bond the anions around it in many ways. So further starting structures brought those anions together, or moved one towards the empty site. The most promising new structures, if any, were also relaxed in r²SCAN, and count where it finds them clearly lower. A still lower one isn't ruled out.", "These further numbers aren't settled. States at a charge of +3 and −1 aren't counted, since this method can't put a further, loosely held hole on the same footing as the trapped first one. If they are counted, then by r²SCAN's own states, at +3, +2, +1, −1, −2 and −3, without the trapped one, (+3/+2) lies 0.04 eV above the valence-band top, the metastable (−1/−2) lies 1.45 eV above the valence-band top and (+1/−2) lies 1.64 eV above the valence-band top."], "on_the_method": {"known_error": "This sort of defect wasn't checked systematically, but donors' levels deeper than 0.1 eV were 0.4 eV from measured ones on average, and anion vacancies' 0.6 eV; formation energies were 0.5 eV off for Schottky and Frenkel pairs, nearly all in halides, and a like calculation of neutral oxygen vacancies was 0.8 eV off."}}, "run_times": {"this_property": ["Our DFT code, r²SCAN single point (32 atoms, 3×3×3 k-mesh): 16 s on 4 vCPUs (AMD EPYC).", "Our DFT code, HSE06 single point with band energies (32 atoms, 3×3×3 k-mesh, bands at 1 k-point): 84 s on 16 vCPUs (AMD EPYC).", "Our DFT code, r²SCAN single point with band energies (32 atoms, 54 k-points, bands at 4 k-points): 10 s on 16 vCPUs (AMD EPYC).", "Our DFT code, r²SCAN DFPT Γ-point phonons, permittivity and Born charges with their ground state (32 atoms, 3×3×3 k-mesh, further k-points of its own for the field's response): 43 s on 16 vCPUs (AMD EPYC).", "pydefect, finite-size charge corrections, 66 runs: 2 to 4 s each on 4 vCPUs, summing to 2.8 min.", "Its runs, timed or not, include those on the perfect crystal, and any on an element, but not those behind its hull of competing phases."]}}